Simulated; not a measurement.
{"formula": "Y3NiPd2In3", "space_group": "P-62m", "property": "optical response and colour of a metal", "method": {"name": "r²SCAN", "program": "dft", "known_error": "In our tests on 21 metals, its reflectance near 633 nm missed the measured one by 4 percentage points in the median, but by 19 to 28 in copper, TiN and AuAl₂, and in an earlier test by 38 in VN."}, "notes": ["The spectrum is that of independent particles, without local fields or spin–orbit coupling. The free electrons' damping isn't calculated, but taken as 0.1 eV. The transitions between bands are smeared by 0.1 eV, and their lifetimes, which would smooth peaks and dips, are left out.", "A reflectance is a flat surface's at normal incidence, and the colour is that of its mirror reflection in daylight. They and ε are means over polarisations. The film is free-standing and has that mean ε, and the sunlight is AM1.5G. The sphere is far smaller than the wavelength, and a value for a range is a mean over photon energy. The dip is the lowest clear local minimum from 390 to 750 nm, and its place is only rough.", "The lowest plasmon is taken as the first energy at which ε₁ rises through zero with an ε₂ under 2, or under 5 if that zero is sharp. The strongest peak of energy loss can lie far higher. Over 8 eV ε₁ often grazes zero, so the plasmon can be many eV wide, and another zero could have counted. Its energy hasn't been tested against measurement."], "structure": {"cell": {"a": 7.636, "c": 3.765}, "sites": [["Y", "3f", 0.4081, 0, 0], ["Ni", "1a", 0, 0, 0], ["Pd", "2d", "1/3", "2/3", 0.5], ["In", "3g", 0.7521, 0, 0.5]], "relaxed_in": "r²SCAN", "starting_structure": "a guess, made by putting other elements into another crystal's structure, and relaxing or resizing it with learned potentials"}, "values": {"unscreened_plasma_energy_of_free_electrons_eV": 3.76, "least_unscreened_plasma_energy_over_polarisations_eV": 3.03, "polarisation_of_plasmon_and_onset": "along c", "lowest_plasmon_eV": 13.08, "interband_onset_eV": null, "reflectance_percent": {"450 nm": 48, "550 nm": 54, "633 nm": 48, "650 nm": 47}, "permittivity_at_633_nm": {"ε1": 3.6, "ε2": 17}, "dip_in_reflectance": {"wavelength_nm": 660, "reflectance_percent": 47}, "interband_ε2": {"0.5 eV": 34, "0.75 eV": 29, "1 eV": 33, "1.25 eV": 27, "1.5 eV": 18, "2 eV": 18, "3 eV": 12, "5 eV": 6.8}, "colour_CIELAB": {"L*": 77, "a*": -4, "b*": 4, "C*": 6}, "sunlight_absorbed_by_an_opaque_piece_percent": 44, "daylight_through_a_10_nm_film_percent": 24, "width_of_hyperbolic_range_eV": 0.0, "absorption_of_a_small_sphere_in_water_um2_per_um3": {"400 to 700 nm": 17, "700 to 1350 nm": 6.6}, "mean_interband_ε2_from_800_to_2500_nm": 27}, "ground_state": {"method": "r²SCAN", "program": "dft", "energy_above_hull_meV_per_atom": 0, "magnetic_order": "none"}, "notes_on_the_results": {"notes": ["The free electrons' plasma energy is 3.76 eV (3.0 across c and 4.9 along c). The plasmon is given for light polarised along c, where the crystal conducts best. That polarisation's ε₁ first rises through zero at 1.35 eV, but with an ε₂ of 14 that is too damped to count as a plasmon. The lowest zero that is sharp, or has little loss, is the plasmon at 13.08 eV.", "For light polarised along c, the ε₂ of the transitions between bands is already over 1 at 0.3 eV, the lowest energy that is looked at, so no onset is given. A clear window, in which it stays under 1 just above the plasmon, is looked for only where the plasmon lies under 5 eV.", "At 633 nm, by axis, ε is 5.6 + 17i across c and −0.37 + 18i along c. Depending on the polarisation, it reflects 46% across c and 53% along c, a contrast of 6 points by the unrounded values.", "The absorption of a small sphere of it in water has no strong, clear peak between 0.5 and 5 eV, but rises to 82 μm² per μm³ by 5 eV. The sphere's plasmon needs ε₁ near −3.5 and a small ε₂.", "From 1.75 eV to 2.21 eV, ε₁ is negative for one polarisation and positive for another, and that is the widest of several such stretches. But to count as hyperbolic it has to be larger in size than ε₂ in both, and no such range is 0.05 eV wide. Within that stretch it comes nearest at 1.80 eV, where ε is 1.9 + 14i across c and −0.90 + 20i along c."]}, "run_times": {"this_property": ["r²SCAN single point with independent-particle optics (9 atoms, 432 k-points, 85 empty bands, k·p interpolation between the k-points): 57 min on 4 vCPUs (AMD EPYC)."]}}